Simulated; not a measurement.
{"formula": "La3Ga5HfO14", "space_group": "P321", "property": "phonon spectrum", "method": {"name": "harmonic phonons by finite displacements in r²SCAN", "program": "The DFT code for the forces and phonopy 4.13 for the interpolation, with our own scripts for the force constants and sums", "known_error": "In our tests of r²SCAN on insulators without moments, the highest optical frequency at Γ, without any longitudinal shift, was typically 1.3% from the measured one (91 crystals) and the entropy at 298 K 1.2% (62), with nine in ten within about 6 and 4%, but one soft polar mode was 30% too low."}, "notes": ["The force constants are from frozen waves at 4 distinct wavevectors, on a superlattice that is at least 10 Å across.", "The LO–TO splitting is from Born charges and ε∞ found by perturbation theory with r²SCAN.", "The sums over the modes are given whether or not the crystal survives to each temperature, and leave out anharmonicity and thermal expansion.", "An instability between the calculated wavevectors could be missed, as could a weak one to a uniform strain.", "The Debye temperature is that of a Debye spectrum with the same mean frequency, and can lie far from the usual one, which rests on the sound waves.", "The dispersion's lines are in the reciprocal axes of the conventional cell, and run from Γ up to the wave that doubles the primitive cell. A point with * is interpolated, which is least sure for the lowest branches, and can make a real mode imaginary. At ζ = 0 the longitudinal modes have their shift for that direction.", "The values leave out spin–orbit coupling.", "The remaining notes are on the crystal's structure and ground state.", "The gap in r²SCAN is typically 20 to 30% too narrow, by our tests."], "values": {"has_imaginary_modes": false, "highest_frequency_cm-1": 757, "optical_frequencies_at_gamma_cm-1": [27, 85, 85, 94, 94, 97, 104, 104, 118, 118, 120, 140, 159, 159, 170, 171, 173, 173, 189, 189, 199, 202, 224, 224, 236, 236, 247, 256, 256, 260, 277, 277, 290, 308, 308, 315, 315, 343, 343, 347, 418, 418, 452, 468, 468, 491, 491, 500, 506, 538, 538, 572, 587, 587, 590, 636, 636, 656, 662, 671, 671, 704, 716, 716, 737, 754], "frequencies_at_zone_boundary_cm-1": {"M": [49, 50, 55, 66, 67, 73, 80, 95, 101, 110, 112, 124, 127, 137, 142, 146, 152, 159, 174, 177, 179, 181, 187, 202, 213, 224, 229, 232, 237, 244, 253, 264, 270, 271, 277, 287, 306, 313, 318, 325, 328, 352, 390, 429, 436, 453, 470, 476, 491, 501, 504, 515, 540, 546, 573, 587, 591, 607, 643, 656, 659, 667, 672, 697, 698, 705, 732, 746, 748], "L": [65, 67, 76, 82, 85, 92, 94, 96, 103, 105, 113, 116, 121, 130, 136, 153, 156, 157, 161, 168, 175, 194, 201, 204, 206, 215, 219, 227, 233, 240, 248, 250, 265, 267, 269, 300, 303, 312, 313, 320, 337, 339, 369, 422, 433, 457, 459, 466, 492, 496, 500, 512, 542, 560, 565, 590, 605, 610, 626, 638, 653, 664, 672, 703, 716, 721, 729, 742, 742], "A": [67, 67, 74, 74, 91, 92, 92, 100, 104, 104, 110, 121, 121, 122, 124, 124, 168, 169, 169, 174, 174, 182, 185, 204, 220, 220, 222, 231, 231, 238, 241, 241, 255, 256, 296, 296, 297, 297, 319, 319, 346, 346, 358, 440, 440, 454, 464, 464, 492, 492, 514, 514, 519, 523, 586, 599, 599, 624, 633, 633, 658, 658, 679, 688, 716, 716, 726, 748, 757]}, "dispersion_cm-1": {"(ζ, 0, 0)": {"ζ = 0": [0, 0, 0, 27, 85, 87, 94, 94, 97, 104, 110, 118, 120, 124, 140, 159, 161, 170, 171, 173, 183, 189, 193, 199, 202, 224, 224, 236, 247, 254, 256, 260, 272, 277, 285, 290, 308, 310, 315, 322, 343, 347, 387, 418, 434, 452, 468, 474, 491, 500, 506, 515, 538, 550, 572, 587, 590, 611, 636, 657, 662, 666, 671, 692, 704, 716, 727, 737, 754], "ζ = 1/4*": [29, 30, 36, 58, 77, 78, 87, 93, 101, 104, 108, 124, 128, 133, 136, 154, 158, 166, 170, 175, 180, 186, 191, 195, 209, 227, 227, 234, 241, 247, 260, 262, 270, 274, 280, 289, 305, 309, 318, 323, 337, 349, 389, 423, 435, 452, 469, 475, 491, 500, 505, 515, 539, 548, 572, 586, 591, 609, 640, 657, 660, 667, 671, 694, 702, 711, 730, 741, 752], "ζ = 1/2": [49, 50, 55, 66, 67, 73, 80, 95, 101, 110, 112, 124, 127, 137, 142, 146, 152, 159, 174, 177, 179, 181, 187, 202, 213, 224, 229, 232, 237, 244, 253, 264, 270, 271, 277, 287, 306, 313, 318, 325, 328, 352, 390, 429, 436, 453, 470, 476, 491, 501, 504, 515, 540, 546, 573, 587, 591, 607, 643, 656, 659, 667, 672, 697, 698, 705, 732, 746, 748]}, "(ζ, ζ, 0)": {"ζ = 0": [0, 0, 0, 27, 85, 87, 94, 94, 97, 104, 110, 118, 120, 124, 140, 159, 161, 170, 171, 173, 183, 189, 193, 199, 202, 224, 224, 236, 247, 254, 256, 260, 272, 277, 285, 290, 308, 310, 315, 322, 343, 347, 387, 418, 434, 452, 468, 474, 491, 500, 506, 515, 538, 550, 572, 587, 590, 611, 636, 657, 662, 666, 671, 692, 704, 716, 727, 737, 754], "ζ = 1/3*": [42, 42, 58, 69, 74, 74, 89, 97, 97, 117, 117, 119, 123, 136, 136, 145, 160, 160, 162, 180, 180, 183, 193, 193, 218, 218, 234, 236, 238, 238, 259, 259, 272, 273, 273, 274, 314, 314, 314, 335, 335, 336, 393, 433, 433, 453, 474, 474, 490, 502, 502, 514, 543, 543, 574, 588, 597, 597, 650, 657, 657, 668, 668, 697, 701, 701, 734, 747, 747], "ζ = 1/2": [49, 50, 55, 66, 67, 73, 80, 95, 101, 110, 112, 124, 127, 137, 142, 146, 152, 159, 174, 177, 179, 181, 187, 202, 213, 224, 229, 232, 237, 244, 253, 264, 270, 271, 277, 287, 306, 313, 318, 325, 328, 352, 390, 429, 436, 453, 470, 476, 491, 501, 504, 515, 540, 546, 573, 587, 591, 607, 643, 656, 659, 667, 672, 697, 698, 705, 732, 746, 748]}, "(0, 0, ζ)": {"ζ = 0": [0, 0, 0, 63, 85, 85, 94, 94, 99, 104, 104, 118, 118, 120, 141, 159, 159, 171, 173, 173, 189, 189, 190, 202, 206, 224, 224, 236, 236, 247, 256, 256, 262, 277, 277, 308, 308, 313, 315, 315, 343, 343, 347, 418, 418, 458, 468, 468, 491, 491, 506, 538, 538, 549, 572, 587, 587, 634, 636, 636, 662, 671, 671, 704, 716, 716, 725, 747, 754], "ζ = 1/4*": [43, 43, 72, 75, 83, 93, 93, 99, 106, 107, 107, 107, 118, 121, 132, 148, 150, 163, 171, 172, 176, 188, 193, 201, 216, 222, 228, 233, 237, 240, 246, 250, 259, 286, 286, 289, 297, 305, 307, 330, 338, 349, 354, 412, 441, 455, 469, 475, 491, 492, 508, 513, 534, 534, 581, 586, 606, 628, 629, 638, 657, 669, 671, 696, 714, 719, 726, 750, 754], "ζ = 1/2": [67, 67, 74, 74, 91, 92, 92, 100, 104, 104, 110, 121, 121, 122, 124, 124, 168, 169, 169, 174, 174, 182, 185, 204, 220, 220, 222, 231, 231, 238, 241, 241, 255, 256, 296, 296, 297, 297, 319, 319, 346, 346, 358, 440, 440, 454, 464, 464, 492, 492, 514, 514, 519, 523, 586, 599, 599, 624, 633, 633, 658, 658, 679, 688, 716, 716, 726, 748, 757]}}, "density_of_states": {"bin_width_cm-1": 40, "percent_of_modes": [1, 6, 10, 8, 9, 8, 9, 6, 4, 1, 2, 5, 6, 3, 4, 4, 6, 4, 5]}, "mean_frequency_cm-1": 342, "mean_frequency_by_element_cm-1": {"La": 126, "Ga": 250, "Hf": 160, "O": 434}, "debye_temperature_of_the_mean_frequency_K": 656, "widest_gap_cm-1": 18, "branch_groups": [{"branches": 43, "range_cm-1": [0, 393], "kinetic_energy_percent": {"O": 43, "Ga": 29, "La": 21}}, {"branches": 20, "range_cm-1": [411, 679], "kinetic_energy_percent": {"O": 89}}, {"branches": 6, "range_cm-1": [688, 757], "kinetic_energy_percent": {"O": 93}}], "zero_point_energy_meV_per_atom": 63.6, "vibrational_free_energy_meV_per_atom": {"50 K": 63, "100 K": 61, "200 K": 50, "298 K": 32, "600 K": -62, "1000 K": -242}, "vibrational_entropy_J_per_K_mol_atoms": {"50 K": 1.9, "100 K": 6.2, "200 K": 14.7, "298 K": 21.7, "600 K": 36.8, "1000 K": 49.0}, "isochoric_heat_capacity_J_per_K_mol_atoms": {"50 K": 3.8, "100 K": 9.0, "200 K": 15.7, "298 K": 19.3, "600 K": 23.2, "1000 K": 24.3}, "isochoric_specific_heat_at_298_K_J_per_g_K": 0.38, "mean_on_site_force_constant_N_per_m": {"La": 170, "Ga": 366, "Hf": 395, "O": 216}, "rms_displacement_along_one_axis_at_298_K_Å": {"La": 0.08, "Ga": 0.077, "Hf": 0.07, "O": 0.1}, "rms_displacement_along_one_axis_at_0_K_Å": {"La": 0.035, "Ga": 0.038, "Hf": 0.029, "O": 0.059}, "rms_displacement_by_axis_at_298_K_Å": {"La": {"c": 0.078, "perpendicular to c": 0.081}, "Ga": {"c": 0.07, "perpendicular to c": 0.08}, "Hf": {"c": 0.063, "perpendicular to c": 0.074}, "O": {"c": 0.09, "perpendicular to c": 0.104}}}, "structure": {"cell": {"a": 8.297, "c": 5.16}, "sites": [["La", "3e", 0.4264, 0, 0], ["Ga", "2d", "1/3", "2/3", 0.469], ["Ga", "3f", 0.7536, 0, 0.5], ["Hf", "1a", 0, 0, 0], ["O", "2d", "1/3", "2/3", 0.8185], ["O", "6g", 0.0829, 0.2281, 0.7568], ["O", "6g", 0.1469, 0.6879, 0.3034]], "relaxed_in": "r²SCAN", "starting_structure": "a calculated one from the Materials Project"}, "ground_state": {"method": "r²SCAN", "program": "dft", "energy_above_hull_meV_per_atom": 2, "magnetic_order": "none"}, "notes_on_the_results": {"notes": ["The optical frequencies at Γ are without the shift of the longitudinal modes, which takes none above the highest.", "The zone's boundary is listed only where a wave doubles the cell. The softest mode there has 35% of its kinetic energy on La, 25% on Hf, 23% on Ga and 17% on O, and moves the atoms mostly perpendicular to c."]}, "run_times": {"this_property": ["r²SCAN single point (23 atoms, 72 k-points): 31 s on 4 vCPUs (AMD EPYC).", "r²SCAN single point, 109 runs: from 14 s (23 atoms, 72 k-points) to 44 s (46 atoms, 36 k-points) on 16 vCPUs (AMD EPYC), summing to 48 min.", "r²SCAN DFPT permittivity and Born charges with their ground state (23 atoms, 36 k-points, further k-points of its own for the field's response): 20 s on 16 vCPUs (AMD EPYC).", "phonopy, phonon spectrum and thermal properties from given force constants (23 atoms): 6 s on 4 vCPUs (AMD EPYC).", "phonopy, phonon density of states from given force constants (23 atoms): 4 s on 4 vCPUs (AMD EPYC).", "phonopy, phonon dispersion from given force constants (23 atoms): 2 s on 4 vCPUs (AMD EPYC).", "Together these used 13 vCPU-hours."]}}